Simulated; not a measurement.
{"formula": "Sr2MnZrS5", "space_group": "Cmc2_1", "property": "magnetic ground state among collinear orders", "method": {"name": "r²SCAN", "program": "dft", "known_error": "On insulators without a U in our tests, it told rightly whether a magnet has a net moment or is an antiferromagnet in 124 of 135, missed measured ordered moments by 0.4 μB on average, and gave an order to 9 of 22 that really have none. Its competing phases and elements may have used one too. Put on one zero, their energies agreed within 0.13 meV per atom in nine of ten, but about one magnetic run in fifty ended in another state."}, "notes": ["The moments are spins alone, and a site's is that within a sphere whose radius is about 0.4 of its atom's shortest bond.", "A label such as S3 counts that element's sites, in the structure's order."], "caution": "Some of these results are doubtful; see the notes after them.", "structure": {"cell": {"a": 3.927, "b": 17.093, "c": 12.513}, "sites": [["Sr", "4a", 0, 0.102, 0], ["Sr", "4a", 0, 0.127, 0.3634], ["Mn", "4a", 0, 0.4418, 0.2301], ["Zr", "4a", 0, 0.2127, 0.6528], ["S", "4a", 0, 0.062, 0.6238], ["S", "4a", 0, 0.2803, 0.014], ["S", "4a", 0, 0.3033, 0.2914], ["S", "4a", 0, 0.3581, 0.6743], ["S", "4a", 0, 0.501, 0.3972]], "relaxed_in": "r²SCAN", "starting_structure": "a calculated one from the Alexandria database"}, "values": {"magnetic_order": "antiferromagnetic", "kind_of_order_is_decided_in_this_method": true, "net_moment_μB_per_formula_unit": 0.0, "site_moments_μB": {"Mn": [4.02, -4.02], "S3": [0.04, -0.04]}, "list_of_orders": [{"order": "the ground state's order (spins opposed in all of the Mn–Mn pairs at 3.94 Å, none at 6.57 Å and half at 8.77 Å)", "energy_meV_per_magnetic_atom": -58}, {"order": "spins opposed in all of the Mn–Mn pairs at 3.94 Å, half at 6.57 Å and half at 8.77 Å", "energy_meV_per_magnetic_atom": -57}, {"order": "spins opposed in all of the Mn–Mn pairs at 3.94 Å, all at 6.57 Å and half at 8.77 Å", "energy_meV_per_magnetic_atom": -56}, {"order": "spins opposed in none of the Mn–Mn pairs at 3.94 Å, all at 6.57 Å and all at 8.77 Å", "energy_meV_per_magnetic_atom": -4.5}, {"order": "parallel spins", "energy_meV_per_magnetic_atom": 0}]}, "ground_state": {"method": "r²SCAN", "program": "dft", "energy_above_hull_meV_per_atom": 19}, "notes_on_the_results": {"notes": ["By their coarse meshes of k-points, the list's energies can be several meV off.", "Spins are opposed in all of the Mn–Mn pairs at 3.93 Å. The spins form alternating (110) layers, 3.8 Å apart.", "This is the lowest state found from nine collinear starts. The list's distances and energies, per Mn, are from rougher runs with fewer k-points, on the structure relaxed from parallel spins. With the two compared states relaxed and with the full k-points, this state lies 62 meV per Mn below parallel spins. The list leaves out further states, from −3.3 up.", "Without a U, the gap in r²SCAN of a compound with moments on an open d shell can be several times too narrow."]}}